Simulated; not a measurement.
{"material": "amorphous Ti₇₅Ge₁₅Pb₁₀ oxide", "family": "optical oxide films and glasses", "design": {"base": "Ti", "second": "Ge", "second_percent": 15, "third": "Pb", "third_percent": 10, "fourth": null, "fourth_percent": 0}, "nominal_atomic_percent": {"Ge": 5.17, "O": 65.52, "Pb": 3.45, "Ti": 25.86}, "method": "One cell of this glass, which learned potentials quenched from the melt and DFT then relaxed. One cell's values scatter about the glass's. Springs kept the hot anions from pairing. So fast a quench leaves more disorder than a real glass has, and the composition may really crystallise or unmix. VASP then calculated the cells in r²SCAN+rVV10 at one k-point, without spin. A cell counts as relaxed if no force is over 0.15 eV/Å. A learned potential proposes how the ions follow a strain or a field, and directions in which it slides are pinned. That can leave one cell's modulus a fifth too high. The moduli are Voigt's averages, an upper bound. Neighbours are counted within 1.32 times the cation's usual distance to its three nearest anions, and their means are over the cations. The mean bond length averages each kind of bond's median. The formation energy is from the elements' crystals and molecules, whose runs had their own cutoff and k-meshes, with no correction. The electrons' responses are plain r²SCAN's. The spectrum is of independent electrons on a finer mesh, with the empty bands raised by HSE06's shift. Tauc's line is fitted where α is 30,000 to 200,000 per cm, and no gap is given where it ends well below the cells' lowest transitions. The index is at 633 nm, from ε∞ in a finite field, with that spectrum's dispersion.", "check_against_measurements": {"summary": "Against measurements on dense films and bulk glasses of oxides and oxynitrides, this method's mean error, and its root-mean-square error in a change, were: density 1% low and 5% (45 cases); Young's modulus 18% low and 21% (29 cases); index 1% high and 3% (34 cases); dielectric constant κ 3% low and 37% (76 cases); Tauc gap 13% low and 23% (31 cases, and 1 with no value). Over amorphous materials of all sorts, they were 1% high and 2% for 50 bond lengths, and 1% high and 13% for 53 coordination numbers. No formation energy or thermal conductivity was compared.", "properties": {"density": {"bar": "met", "least_change_taken_as_resolved": "12%"}, "Young's modulus": {"bar": "missed, with an error in a change of 21% (23% among films), against a bar of 11% and 64% for predicting no change", "least_change_taken_as_resolved": "26%"}, "refractive index": {"bar": "missed, with an error in a change of 4.1% among films, against a bar of 3.5% and 19% for predicting no change", "least_change_taken_as_resolved": "7%"}, "dielectric constant κ": {"bar": "missed, with an error in a change of 37% (45% among films), against a bar of 15% and 90% for predicting no change", "least_change_taken_as_resolved": "57%"}, "Tauc gap": {"bar": "missed, with an error in a change of 23%, against a bar of 9% and 39% for predicting no change", "least_change_taken_as_resolved": "26%"}, "mean bond length": {"bar": "missed, with an error in a change of 2.7% among films, against a bar of 2% and 22% for predicting no change", "least_change_taken_as_resolved": "4%"}, "mean coordination number": {"bar": "missed, with an error in a change of 13% (15% among films), against a bar of 10% and 69% for predicting no change", "least_change_taken_as_resolved": "17%"}}}, "atoms_in_the_cell": {"Ge": 5, "O": 66, "Pb": 4, "Ti": 26}, "density_g_per_cm3": 4.69, "youngs_modulus_gpa": 107.652, "mean_coordination": 5.686, "mean_bond_length_angstrom": 2.002, "formation_energy_ev_per_atom": -2.911, "static_dielectric_constant": 24.42, "refractive_index": 2.335, "tauc_gap_ev": 3.342, "bulk_modulus_gpa": 94.211, "shear_modulus_gpa": 41.102, "electronic_dielectric_constant": 5.123, "hse06_gap_between_levels_at_gamma_ev": 3.186, "failures": [], "structure_from_the_learned_potential": {"cubic_cell_side_angstrom": 10.751, "positions_angstrom": {"Ge": [[1.061, 6.774, 10.61], [10.17, 4.109, 2.48], [3.11, 1.724, 8.615], [6.686, 7.712, 3.524], [4.473, 5.36, 7.59]], "O": [[2.269, 3.907, 0.855], [1.613, 1.453, 2.494], [8.995, 8.624, 9.048], [7.659, 8.961, 6.479], [6.29, 9.065, 8.9], [5.142, 5.454, 9.374], [9.488, 0.176, 7.465], [3.869, 2.013, 6.856], [5.69, 2.786, 5.453], [1.936, 3.65, 5.303], [3.224, 1.218, 4.601], [3.685, 3.585, 3.285], [1.293, 8.669, 0.43], [0.335, 4.646, 6.814], [8.899, 5.234, 2.144], [10.198, 8.936, 5.64], [2.216, 1.746, 10.199], [10.596, 10.63, 3.431], [4.185, 7.95, 10.444], [1.618, 2.632, 8.056], [10.109, 5.922, 5.011], [10.576, 3.097, 1.059], [4.533, 8.309, 2.532], [2.848, 0.035, 8.074], [6.748, 10.003, 0.963], [7.768, 6.166, 6.227], [9.898, 6.731, 7.48], [0.647, 1.106, 5.565], [3.894, 10.258, 1.042], [6.5, 4.559, 3.48], [4.621, 5.394, 1.649], [1.336, 7.463, 8.982], [4.927, 9.993, 5.941], [5.44, 0.963, 2.86], [4.377, 4.945, 5.782], [8.635, 4.9, 8.573], [10.583, 0.05, 0.782], [5.845, 6.73, 4.648], [0.051, 7.514, 2.638], [8.253, 0.422, 4.955], [6.886, 4.189, 0.363], [8.564, 1.15, 1.78], [10.214, 2.321, 9.533], [0.822, 5.082, 9.729], [9.646, 2.749, 6.939], [6.466, 9.43, 3.803], [7.994, 3.909, 5.555], [7.257, 6.632, 9.656], [4.764, 2.199, 9.065], [9.116, 8.909, 1.474], [1.762, 6.691, 6.175], [2.227, 9.807, 5.432], [0.888, 4.845, 2.994], [8.441, 7.595, 3.879], [6.747, 0.674, 7.189], [6.978, 7.034, 1.902], [8.232, 0.362, 9.648], [9.998, 6.75, 0.103], [6.009, 4.341, 7.451], [2.285, 6.56, 1.096], [9.865, 2.713, 3.48], [2.023, 9.466, 2.778], [2.66, 6.067, 3.847], [4.732, 7.132, 7.552], [7.303, 2.746, 8.704], [2.832, 5.034, 8.066]], "Pb": [[0.812, 9.924, 9.191], [7.383, 2.241, 3.619], [3.737, 2.004, 1.302], [3.712, 7.716, 5.115]], "Ti": [[5.835, 2.304, 7.457], [3.854, 3.086, 4.973], [1.255, 5.393, 4.849], [8.447, 10.533, 0.679], [3.423, 0.138, 6.216], [9.18, 7.133, 2.077], [5.438, 10.116, 2.185], [6.433, 4.934, 5.35], [0.732, 2.759, 6.514], [2.867, 5.063, 2.199], [6.762, 10.217, 5.627], [0.313, 9.254, 1.978], [10.52, 1.384, 2.135], [8.95, 1.829, 8.48], [9.128, 4.787, 6.714], [9.202, 7.373, 5.676], [1.743, 0.191, 3.933], [6.865, 4.602, 9.35], [9.883, 10.701, 5.653], [5.431, 7.461, 9.273], [6.369, 5.222, 1.8], [9.037, 6.782, 9.192], [7.792, 9.801, 8.33], [1.028, 3.293, 10.313], [1.317, 5.994, 7.778], [3.3, 8.548, 1.222]]}}, "structure_relaxed_by_dft": {"cubic_cell_side_angstrom": 10.733, "positions_angstrom": {"Ge": [[1.061, 6.773, 10.596], [10.153, 4.1, 2.485], [3.095, 1.751, 8.573], [6.467, 7.764, 3.394], [4.441, 5.298, 7.604]], "O": [[2.248, 3.924, 0.847], [1.644, 1.409, 2.468], [8.952, 8.593, 9.047], [7.656, 8.956, 6.463], [6.254, 9.014, 8.877], [5.107, 5.38, 9.388], [9.502, 0.16, 7.465], [3.857, 2.042, 6.843], [5.68, 2.679, 5.448], [1.93, 3.65, 5.267], [3.221, 1.212, 4.597], [3.679, 3.574, 3.259], [1.344, 8.654, 0.454], [0.322, 4.64, 6.753], [8.873, 5.222, 2.164], [10.186, 8.892, 5.602], [2.186, 1.765, 10.15], [10.61, 10.586, 3.404], [4.219, 7.894, 10.503], [1.58, 2.596, 7.975], [10.065, 5.928, 4.972], [10.548, 3.087, 1.063], [4.691, 8.287, 2.581], [2.862, 0.044, 8.061], [6.751, 9.957, 0.932], [7.739, 6.199, 6.263], [9.897, 6.696, 7.48], [0.646, 1.086, 5.524], [3.897, 10.215, 1.071], [6.444, 4.576, 3.495], [4.614, 5.404, 1.645], [1.351, 7.463, 8.962], [4.932, 9.981, 5.92], [5.465, 1.066, 2.779], [4.369, 4.905, 5.767], [8.617, 4.885, 8.566], [10.593, 0.038, 0.767], [5.828, 6.763, 4.65], [0.023, 7.508, 2.705], [8.265, 0.455, 4.968], [6.875, 4.129, 0.381], [8.579, 1.127, 1.796], [10.201, 2.323, 9.511], [0.79, 5.087, 9.708], [9.609, 2.754, 6.918], [6.506, 9.504, 3.772], [7.965, 3.959, 5.528], [7.22, 6.585, 9.633], [4.761, 2.211, 9.039], [9.116, 8.894, 1.476], [1.733, 6.694, 6.174], [2.233, 9.784, 5.441], [0.891, 4.846, 2.988], [8.3, 7.592, 3.86], [6.766, 0.653, 7.199], [6.966, 6.995, 1.845], [8.213, 0.356, 9.626], [9.979, 6.757, 0.119], [6.007, 4.331, 7.424], [2.28, 6.547, 1.117], [9.912, 2.696, 3.507], [2.061, 9.393, 2.804], [2.663, 6.078, 3.85], [4.712, 7.079, 7.561], [7.298, 2.742, 8.67], [2.787, 4.989, 8.045]], "Pb": [[0.814, 9.954, 9.205], [7.422, 2.297, 3.649], [3.752, 2.042, 1.252], [3.69, 7.701, 5.202]], "Ti": [[5.828, 2.292, 7.415], [3.857, 3.09, 4.954], [1.24, 5.4, 4.837], [8.458, 10.511, 0.671], [3.425, 0.143, 6.209], [9.115, 7.139, 2.131], [5.477, 10.18, 2.169], [6.423, 5.019, 5.354], [0.701, 2.748, 6.446], [2.86, 5.067, 2.216], [6.77, 10.213, 5.604], [0.333, 9.209, 1.995], [10.524, 1.372, 2.121], [8.937, 1.82, 8.46], [9.107, 4.801, 6.718], [9.133, 7.378, 5.587], [1.764, 0.167, 3.921], [6.842, 4.556, 9.353], [9.874, 10.663, 5.663], [5.437, 7.405, 9.274], [6.359, 5.195, 1.794], [9.033, 6.746, 9.181], [7.76, 9.767, 8.319], [1.015, 3.305, 10.304], [1.275, 5.991, 7.769], [3.342, 8.505, 1.265]]}}, "run_times": ["melt and quench on the learned potential PET-MAD-S 1.6 (with VASP's single points, to correct its pressure), 6 runs (99 to 102 atoms): 4,293 to 11,618 s each on 4 vCPUs (AMD EPYC, Intel Xeon).", "r²SCAN+rVV10 relaxation in VASP, 6 runs (99 to 102 atoms): 1,736 to 3,797 s each on 16 vCPUs (AMD EPYC, Intel Xeon).", "r²SCAN response to a field in VASP, 4 runs (99 to 102 atoms): 1,039 to 3,180 s each on 16 vCPUs (AMD EPYC, Intel Xeon).", "r²SCAN+rVV10 force constants in VASP, 4 runs (99 to 102 atoms): 1,199 to 2,330 s each on 16 vCPUs (AMD EPYC, Intel Xeon).", "r²SCAN+rVV10 elastic constants in VASP, 6 runs (99 to 102 atoms): 2,092 to 5,696 s each on 16 vCPUs (AMD EPYC, Intel Xeon).", "HSE06 levels in VASP, 4 runs (99 to 102 atoms): 241 to 342 s each on 16 vCPUs (AMD EPYC, Intel Xeon).", "r²SCAN optical spectrum in VASP, 4 runs (99 to 102 atoms): 700 to 1,074 s each on 16 vCPUs (Intel Xeon).", "r²SCAN response to a field in VASP (again, by damped steps, as the Born charges had missed their sum rule) (101 atoms): 3,741 s on 16 vCPUs (AMD EPYC)."]}